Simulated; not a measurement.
{"formula": "CsTmS2", "space_group": "R-3m", "property": "point defect", "of": {"defect": "interstitial Cs"}, "method": {"name": "r²SCAN+rVV10 supercell at one k-point, searched from several starting structures in PBEsol, corrected for its size, and set against HSE06's band edges", "program": "VASP 6.6.1, with our DFT code for the band edges and the permittivity, and pydefect 0.10.1 for the correction"}, "notes": ["Charges from +1 to −1 were calculated, in a supercell of 48 atoms whose images lie 11.5 Å apart. There, at one mean-value k-point, away from Γ, VASP relaxed six defect structures with PBEsol, and then, with r²SCAN+rVV10, the best at each charge that the defect held. A relaxation stops, often at its first step in the second functional, once it is predicted to gain under 4 meV more in the first or 8 meV in the second, and that gain is counted. One that runs out of steps may have up to 50 meV left. The size correction (after Kumagai and Oba) uses a static permittivity of 8.8 to 12.7 by axis.", "Only its likeliest places were calculated, so a lower one may have been missed. Only the nearest neighbours are listed, so longer bonds may be left out. HSE06 often makes so wide a gap too narrow, by a few tenths of an eV or, in the widest, by over 2 eV, so levels may lie further from one edge or both than is given, and one just inside the true gap may be missed. The edges' error also passes into the formation energies of charged states, and of those with a shallow or localised carrier.", "The remaining notes are on the crystal's structure and ground state.", "Tm is calculated as trivalent, with its 4f electrons held in the core, so their moment and levels are left out. Its PAW file is pslibrary's, regenerated with an added f projector that was set by agreement with VASP.", "Tm's empty 4f level may really lie below the conduction band, and narrow the gap.", "The gap in r²SCAN+rVV10 is usually too narrow, unless a real 4f level lies inside it."], "caution": "Some of these results are doubtful; see the notes after them.", "structure": {"cell": {"a": 3.995, "c": 23.999}, "sites": [["Cs", "3a", 0, 0, 0], ["Tm", "3b", 0, 0, 0.5], ["S", "6c", 0, 0, 0.2269]], "relaxed_in": "r²SCAN+rVV10", "starting_structure": "a calculated one from the Materials Project"}, "values": {"host_band_gap_eV": 3.0, "stable_charges": [1, 0], "transition_levels": [{"charges": "+1/0", "above_valence_band_eV": 2.95, "below_conduction_band_eV": 0.05, "kind": "shallow donor"}], "formation_energy_with_fermi_level_at_valence_band_top_eV": {"+1": 1.03, "0": 3.98}, "formation_energy_with_fermi_level_in_mid_gap_eV": 2.53, "growth_for_these_energies": {"favours_the_defect": "most", "chemical_potentials_from_elements_at_0_K_eV": {"Cs": 0.0}, "in_equilibrium_with": ["elemental Cs"]}, "opposite_growth": {"chemical_potentials_from_elements_at_0_K_eV": {"Cs": -2.44}, "in_equilibrium_with": ["solid CsTm₃S₅ (structure by analogy)", "solid Cs₂S₅ from the Materials Project"], "adds_to_formation_energy_eV": 2.45}}, "ground_state": {"method": "r²SCAN+rVV10", "program": "our DFT code", "energy_above_hull_meV_per_atom": 0, "magnetic_order_without_4f_moments": "none"}, "notes_on_the_results": {"notes": ["Aligned by the mean electrostatic potential, HSE06's valence-band top lies 0.37 eV below r²SCAN+rVV10's, and its conduction-band bottom 0.23 eV above r²SCAN+rVV10's, whose gap is 2.40 eV with the supercell's settings. The 4f electrons of Tm are held in the core, so any band edge, level or trapping that they would bring is left out. Unless it is said below, a deep level stays put while those edges move, so its depth changes by that edge's shift.", "The level (+1/0) is shallow: no deeper state of its electron was found by a search that began in PBEsol, and a hydrogen-like model with a calculated band mass of 0.44 free-electron masses binds it by roughly 0.048 eV.", "At a charge of +1, it has 4 S at 3.07 to 3.17 Å, 3 Cs at 3.16 to 3.20 Å and 1 Tm at 3.56 Å, and 3 Cs atoms have moved 0.7 to 0.9 Å away from it.", "Another form of this crystal is 2 meV per atom lower, so this one may be unstable to a distortion that this supercell can't hold."], "on_the_method": {"known_error": "This sort of defect wasn't checked systematically, but donors' levels deeper than 0.1 eV were 0.4 eV from measured ones on average, and anion vacancies' 0.6 eV; formation energies were 0.5 eV off for Schottky and Frenkel pairs, nearly all in halides, and a like calculation of neutral oxygen vacancies was 0.8 eV off."}}, "run_times": {"this_property": ["Our DFT code, r²SCAN single point, 2 runs (4 atoms): 5 s (100 k-points) and 6 s (392 k-points) on 4 vCPUs (AMD EPYC).", "Our DFT code, r²SCAN single point with band energies, 3 runs (4 atoms): from 6 s (100 k-points, bands at 13 k-points) to 7 s (100 k-points, bands at 60 k-points) on 4 vCPUs (AMD EPYC), summing to 19 s.", "Our DFT code, HSE06 single point with band energies (4 atoms, 100 k-points, bands at 1 k-point): 16 s on 16 vCPUs (AMD EPYC).", "Our DFT code, r²SCAN DFPT Γ-point phonons, permittivity and Born charges with their ground state (4 atoms, 100 k-points, 240-point k-mesh for the field's response in a reduced basis, 1,600-point k-mesh for the sum of the electric susceptibility): 3.3 min on 4 vCPUs (AMD EPYC).", "pydefect, finite-size charge corrections, 6 runs: 2 s each on 4 vCPUs, summing to 12 s.", "Its runs, timed or not, include those on the perfect crystal, and any on an element, but not those behind its hull of competing phases."]}}